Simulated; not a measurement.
{"formula": "Sr2MgBiSb", "space_group": "Cmc2_1", "property": "Bader charges", "method": {"name": "r²SCAN+rVV10, with Bader's analysis of the density", "program": "our DFT code", "known_error": "In our tests on over 100 crystals, our DFT code's and VASP's mean charges of an element differed by 0.01 e in the median, and by about 0.3 e at most, in perchlorates, where our DFT code's match a calculation with all the electrons."}, "notes": ["Sites are numbered by element in the order of the structure's list, and are given only where an element's atoms differ by 0.05 e or more.", "A Bader charge is not an oxidation state: in a salt it's usually smaller, and in an alloy it also counts how the atoms share the space.", "Our own script averages the atoms' charges, and gives any maximum of the density on a bond between two like atoms of a non-metal or metalloid to those atoms.", "The values leave out spin–orbit coupling.", "The remaining notes are on the crystal's structure and ground state.", "Without spin–orbit coupling, the gap in r²SCAN+rVV10 of a compound of Pb, Bi or Po can be far wider than the real one, as it is in PbTe and Bi₂Te₃.", "With spin–orbit coupling a gap in r²SCAN+rVV10 is usually too narrow, so it needn't be nearer the real one than the gap without."], "structure": {"cell": {"a": 4.802, "b": 17.878, "c": 8.069}, "sites": [["Sr", "4a", 0, 0.0297, 0], ["Sr", "4a", 0, 0.2056, 0.3367], ["Mg", "4a", 0, 0.4046, 0.1571], ["Bi", "4a", 0, 0.4336, 0.7879], ["Sb", "4a", 0, 0.1708, 0.7431]], "relaxed_in": "r²SCAN+rVV10", "starting_structure": "a calculated one from the Open Quantum Materials Database"}, "values": {"mean_charges_e": {"Sr": 1.4, "Mg": 1.48, "Bi": -2.09, "Sb": -2.19}, "charges_of_unlike_sites_e": {"Sr1": 1.36, "Sr2": 1.43}, "mean_basin_volumes_Å3": {"Sr": 22.2, "Mg": 8.5, "Bi": 57.6, "Sb": 62.6}}, "ground_state": {"method": "r²SCAN+rVV10", "program": "our DFT code", "energy_above_hull_meV_per_atom": 1, "magnetic_order": "none"}, "run_times": {"this_property": ["Our DFT code, r²SCAN+rVV10 single point with Bader charges (10 atoms, 144 k-points): 55 s on 4 vCPUs (AMD EPYC)."]}}